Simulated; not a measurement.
{"formula": "Dy2OSeF2", "space_group": "P6_3/m", "property": "band gap under pressure", "method": {"name": "r²SCAN, from cells of slightly less and more volume with the shape and atoms relaxed, at 0 K", "program": "our DFT code", "known_error": "In our tests of r²SCAN on nine mostly stiff crystals without moments, the gap's dE/d ln V was on average 1.0 eV from the measured one and its dE/dP 7 meV per GPa, though a soft crystal's error per GPa can be many times that; none of those tests used our PAW files with 4f in the core."}, "notes": ["With 4f held in the core, the band edges are those of the other electrons, and the real crystal may have a 4f level between them.", "The remaining notes are on the crystal's structure and ground state.", "Dy is calculated as trivalent, with its 4f electrons held in the core, so their moment and levels are left out. Its PAW file is pslibrary's, regenerated with an added f projector that was set by agreement with VASP.", "The gap in r²SCAN is usually too narrow, but the 4f levels that are left out, above all Pr's and Tb's, can really lie inside a wide gap, and make the real one narrower still."], "caution": "Some of these results are doubtful; see the notes after them.", "values": {"gap_slope_with_pressure_meV_per_GPa": -5.4, "gap_slope_with_log_volume_eV": 0.54, "least_direct_gap_slope_with_log_volume_eV": 0.62, "hydrostatic_bulk_modulus_GPa": 100}, "structure": {"cell": {"a": 13.295, "c": 3.715}, "sites": [["Dy", "6h", 0.0553, 0.2887, 0.25], ["Dy", "6h", 0.1168, 0.6029, 0.25], ["O", "6h", 0.4266, 0.0143, 0.25], ["Se", "6h", 0.4871, 0.281, 0.25], ["F", "6h", 0.0663, 0.7521, 0.25], ["F", "6h", 0.2073, 0.1059, 0.25]], "relaxed_in": "r²SCAN", "starting_structure": "a calculated one from the Materials Project"}, "ground_state": {"method": "r²SCAN", "program": "our DFT code", "energy_above_hull_meV_per_atom": 0, "band_gap_eV": 3.36, "magnetic_order_without_4f_moments": "none"}, "notes_on_the_results": {"notes": ["With 2% less and more volume (steps of 0.02 in ln V), and the shape and atoms relaxed, the pressure changes by +2.11 and −1.90 GPa, which is a bulk modulus of 100 GPa. Each 1% of volume changes a by 0.38% and c by 0.24%.", "The r²SCAN gap changes by −11 meV when squeezed and by +10 meV when stretched, so dE/d ln V is 0.54 eV and dE/dP is −5.4 meV per GPa.", "The least direct gap changes by −13 meV when squeezed and by +12 meV when stretched, so its dE/d ln V is 0.62 eV and its dE/dP is −6.1 meV per GPa.", "A slope of under 1 eV in the volume is within the method's error, so even its sign is unsure."]}, "run_times": {"this_property": ["Our DFT code, r²SCAN relaxation in a fixed cell, 5 runs (36 atoms, 90 k-points): from 32 s (2 steps) to 59 s (5 steps) on 16 vCPUs (AMD EPYC), summing to 3.7 min.", "Our DFT code, r²SCAN single point with band energies, 3 runs (36 atoms, 24 k-points, bands at 33 k-points): 24 to 25 s each on 16 vCPUs (AMD EPYC), summing to 73 s.", "Together these used 79 vCPU-minutes."]}}